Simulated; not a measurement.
{"formula": "Y6BiAs2P3", "space_group": "C2/m", "property": "band gap", "method": {"name": "HSE06, without phonons or spin–orbit coupling, but for the values that name the coupling", "program": "dft", "known_error": "In our tests HSE06 closed several narrow gaps, of up to 0.3 eV, and an optical one of 0.75 eV. A zero can also be false where the real crystal has a lower symmetry."}, "values": {"band_gap_eV": 0.0, "band_gap_with_spin_orbit_eV": 0.0}, "structure": {"cell": {"a": 18.01, "b": 4.105, "c": 8.292, "beta": 103.45}, "sites": [["Y", "4i", 0.167, 0, 0.5864], ["Y", "4i", 0.1744, 0, 0.0846], ["Y", "4i", 0.4989, 0, 0.2699], ["Bi", "2a", 0, 0, 0], ["As", "4i", 0.3329, 0, 0.6653], ["P", "2c", 0, 0, 0.5], ["P", "4i", 0.334, 0, 0.1684]], "relaxed_in": "r²SCAN", "starting_structure": "a calculated one from the Alexandria database"}, "ground_state": {"method": "r²SCAN", "program": "dft", "energy_above_hull_meV_per_atom": 39, "band_gap_eV": 0.0, "band_gap_with_spin_orbit_eV": 0.0, "magnetic_order": "none"}, "notes_on_the_results": {"notes": ["The valence and conduction bands overlap, by at least 0.51 eV.", "When HSE06 is made self-consistent with spin–orbit coupling, any gap is still under 0.05 eV."]}, "run_times": {"this_property": ["HSE06 single point with band energies (12 atoms, 80 k-points, bands at 4 k-points): 42 s on 16 vCPUs (AMD EPYC).", "HSE06+SOC single point with band energies (12 atoms, 80 k-points, bands at 2 k-points): 3.5 min on 32 vCPUs (AMD EPYC).", "Together these used 2.0 vCPU-hours."]}}